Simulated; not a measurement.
{"subject": "Segregation of Cu in place of Ni to the coincidence interface of NiAl(110) with Si-terminated 3C-SiC(111)", "series": ["Guests in place of Ni at the coincidence interface of NiAl(110) with Si-terminated 3C-SiC(111), in which the guest changes", "Cu in place of Ni at the interfaces of NiAl (CsCl type), in which the other material or the faces that meet changes"], "method": "Plane-wave PAW r²SCAN, at a cutoff of 480 eV, with no spin–orbit coupling, zero-point energy or entropy. The periodic cell has 232 sites and one guest for every 1.16 nm² of the interface, 8.1 Å from its images. Its size is fixed, and its second interface, whose atoms are held, is 12.2 Å away across the NiAl. The learned potential PET-MAD proposed forms at the interface from 82 starts. r²SCAN relaxed 11 of those forms, mostly the likeliest to be lowest. The perfect crystal, in a cell of 128 sites, was searched likewise. Throughout, the perfect crystal included, the guest replaces one Ni atom. It may prefer another sort of site, which isn't compared here. A guest beside a vacancy wasn't tried, and a large one may lie lower there. Nor was it tried on the sites of the SiC or inside that, where it may lie lower. Relaxations ran to 0.015 eV/Å, looser than the program's default, on 3 k-points with a Gaussian smearing of 0.25 eV. Each energy is a single point on 22 k-points, at a smearing of 0.15 eV, with a search for lower electronic states, extrapolated to no smearing. In those the program solves a few k-points and interpolates to the rest, which isn't its default, and the search's trials take a coarser mesh. The other cells' meshes are about as dense. The other methods are such single points on r²SCAN's lowest structures, scaled to their own volume of NiAl: PBEsol (390 eV, lengths × 0.9993) and RPBE (390 eV, lengths × 1.0186). Neighbours are an element's atoms up to 1.25 times as far as its nearest. A segregation energy is a form's energy less that of the guest's lowest form in the perfect crystal, so a negative one means that the interface binds it. Whether the guest would dissolve or precipitate isn't tested.", "known_errors": "In our tests on 6 cases at interfaces, twice the area moved the lowest segregation energy by 0.04 eV on average (8% of the mean size, and at most 0.11 eV), and the change in the work of separation by 0.07 eV on average (8% of the mean size, and at most 0.18 eV). Harder searches on other potentials found a form over 0.05 eV lower, in the bulk or at the interface, in none of 20 random cases, and on the faces in 4 of 20. None of those tests had a compound wire or SiO2. ", "lab_check": "Too few measurements could be compared to pass or fail our segregation energies at interfaces. Against the only one, a loosely measured enthalpy at Al's interface with Al₂O₃, r²SCAN bound the guest too weakly, by 57% of the measured size.", "clean_interface": {"method": "r²SCAN", "surface_cells_of_wire_and_partner": [10, 14], "angle_between_their_shortest_lattice_vectors_deg": 10.9, "wire_strain_percent": 0, "partner_principal_strains_percent": [1.4, -0.6], "wire_thickness_A": 12.2, "partner_thickness_A": 10.4, "wire_atoms_in_a_full_layer": 20, "wire_atoms_added_at_the_interface": 0, "wires_outer_layers": [{"atoms": 20, "spacing_from_the_partners_first_layer_A": 2.3}], "pairs_across_the_interface": {"Al-C": {"shortest_A": 3.08}, "Al-Si": {"shortest_A": 2.46, "within_2.78_A": {"pairs_per_nm2": 5.2, "mean_A": 2.58}}, "Ni-C": {"shortest_A": 2.21, "within_2.4_A": {"pairs_per_nm2": 0.9, "mean_A": 2.21}}, "Ni-Si": {"shortest_A": 2.33, "within_2.82_A": {"pairs_per_nm2": 11.2, "mean_A": 2.45}}}, "work_of_separation_J_m2": 3.04, "work_of_adhesion_against_a_perfect_face_J_m2": 3.04, "work_of_parting_one_layer_within_the_wire_J_m2": 3.46, "found_by": "learned potentials' searches over translations and the number of the wire's formula units, with the lowest forms relaxed in r²SCAN. The orientation and termination were chosen, and the interface was kept sharp."}, "in_the_perfect_crystal": [{"form": "in place of Ni", "r²SCAN": {"site_without_the_guest": {"neighbours": "8 Al at a mean 2.48 Å and 6 Ni at a mean 2.86 Å", "Voronoi_volume_A3": 11.7}, "guest_to_neighbours_A": {"Al": [2.51, 2.51, 2.51, 2.51, 2.51, 2.51, 2.51, 2.51], "Ni": [2.87, 2.87, 2.87, 2.87, 2.87, 2.87]}, "guest_Voronoi_volume_A3": 12.1, "largest_move_of_the_host_A": 0.03, "guest_Bader_charge_e": -1.46, "guest_Hirshfeld_moment_muB": 0.0}, "PBEsol": {"guest_Hirshfeld_moment_muB": 0.0}, "RPBE": {"guest_Hirshfeld_moment_muB": 0.0}}], "at_the_interface": [{"form": "in place of Ni, 0.9 Å from the plane", "such_places_per_nm2": 0.86, "r²SCAN": {"site_without_the_guest": {"neighbours": "6 Al at a mean 2.54 Å, 3 Si at a mean 2.77 Å, 4 Ni at a mean 2.95 Å and 3 C at a mean 3.32 Å", "Voronoi_volume_A3": 13.1}, "guest_to_neighbours_A": {"Al": [2.49, 2.49, 2.5, 2.63, 2.63, 2.65], "Si": [2.65, 2.67, 3.08], "Ni": [2.75, 2.87, 3.08, 3.08], "C": [3.13, 3.4, 3.46]}, "guest_Voronoi_volume_A3": 13.6, "largest_move_of_the_host_A": 0.07, "guest_Bader_charge_e": -0.84, "guest_Hirshfeld_moment_muB": 0.0, "segregation_energy_eV": -0.23}, "PBEsol": {"guest_Hirshfeld_moment_muB": 0.0}, "RPBE": {"guest_Hirshfeld_moment_muB": 0.0}}, {"form": "in place of Ni, 1.2 Å from the plane", "such_places_per_nm2": 0.86, "r²SCAN": {"site_without_the_guest": {"neighbours": "6 Al at a mean 2.50 Å, 1 Si at a mean 2.42 Å, 4 Ni at a mean 2.93 Å and 3 C at a mean 3.54 Å", "Voronoi_volume_A3": 13.3}, "guest_to_neighbours_A": {"Al": [2.42, 2.54, 2.54, 2.58, 2.61, 2.62], "Si": [2.48], "Ni": [2.87, 2.91, 2.97, 3.03], "C": [3.17, 3.49, 3.95]}, "guest_Voronoi_volume_A3": 13.9, "largest_move_of_the_host_A": 0.09, "guest_Bader_charge_e": -1.02, "guest_Hirshfeld_moment_muB": 0.0, "segregation_energy_eV": -0.23}}, {"form": "in place of Ni, 1.0 Å from the plane (the roomiest site)", "such_places_per_nm2": 0.86, "r²SCAN": {"site_without_the_guest": {"neighbours": "6 Al at a mean 2.53 Å, 2 Si at a mean 2.69 Å, 4 Ni at a mean 2.96 Å and 1 C at a mean 2.94 Å", "Voronoi_volume_A3": 13.4}, "guest_to_neighbours_A": {"Al": [2.46, 2.5, 2.57, 2.58, 2.61, 2.67], "Si": [2.56, 2.9], "Ni": [2.79, 2.93, 3.04, 3.04], "C": [2.93]}, "guest_Voronoi_volume_A3": 13.8, "largest_move_of_the_host_A": 0.07, "guest_Bader_charge_e": -0.88, "guest_Hirshfeld_moment_muB": 0.0, "segregation_energy_eV": -0.23}}, {"form": "in place of Ni, 1.1 Å from the plane", "such_places_per_nm2": 0.86, "r²SCAN": {"site_without_the_guest": {"neighbours": "6 Al at a mean 2.50 Å, 1 Si at a mean 2.40 Å and 4 Ni at a mean 2.91 Å", "Voronoi_volume_A3": 13.1}, "guest_to_neighbours_A": {"Al": [2.43, 2.46, 2.57, 2.57, 2.59, 2.6], "Si": [2.45], "Ni": [2.81, 2.91, 2.97, 3.04], "C": [3.29, 3.33, 3.84, 3.94]}, "guest_Voronoi_volume_A3": 13.6, "largest_move_of_the_host_A": 0.06, "guest_Bader_charge_e": -1.11, "guest_Hirshfeld_moment_muB": 0.0, "segregation_energy_eV": -0.21}}, {"form": "in place of Ni, 1.2 Å from the plane", "such_places_per_nm2": 0.86, "r²SCAN": {"site_without_the_guest": {"neighbours": "1 Si at a mean 2.35 Å, 6 Al at a mean 2.47 Å and 4 Ni at a mean 2.89 Å", "Voronoi_volume_A3": 12.8}, "guest_to_neighbours_A": {"Si": [2.38], "Al": [2.43, 2.51, 2.52, 2.53, 2.58, 2.6], "Ni": [2.83, 2.92, 2.94, 2.99]}, "guest_Voronoi_volume_A3": 13.6, "largest_move_of_the_host_A": 0.08, "guest_Bader_charge_e": -1.25, "guest_Hirshfeld_moment_muB": 0.0, "segregation_energy_eV": -0.14}}, {"form": "in place of Ni, 1.2 Å from the plane", "such_places_per_nm2": 0.86, "r²SCAN": {"site_without_the_guest": {"neighbours": "6 Al at a mean 2.47 Å, 2 Si at a mean 2.80 Å, 4 Ni at a mean 2.85 Å and 2 C at a mean 3.39 Å", "Voronoi_volume_A3": 12.8}, "guest_to_neighbours_A": {"Al": [2.42, 2.51, 2.53, 2.54, 2.56, 2.56], "Si": [2.62, 3.02], "Ni": [2.71, 2.83, 2.9, 2.91], "C": [3.02, 3.76]}, "guest_Voronoi_volume_A3": 13.3, "largest_move_of_the_host_A": 0.07, "guest_Bader_charge_e": -1.1, "guest_Hirshfeld_moment_muB": 0.0, "segregation_energy_eV": -0.08}}, {"form": "in place of Ni, 3.3 Å from the plane (the tightest site)", "such_places_per_nm2": 0.86, "r²SCAN": {"site_without_the_guest": {"neighbours": "8 Al at a mean 2.47 Å and 6 Ni at a mean 2.88 Å", "Voronoi_volume_A3": 11.6}, "guest_to_neighbours_A": {"Al": [2.47, 2.48, 2.49, 2.5, 2.5, 2.51, 2.51, 2.54], "Ni": [2.77, 2.8, 2.87, 2.88, 2.92, 3.07]}, "guest_Voronoi_volume_A3": 12.0, "largest_move_of_the_host_A": 0.04, "guest_Bader_charge_e": -1.57, "guest_Hirshfeld_moment_muB": 0.0, "segregation_energy_eV": 0.04}}], "lowest_form": {"segregation_energy_eV": {"r²SCAN": -0.23, "PBEsol": -0.22, "RPBE": -0.24}, "agreement": "The methods agree on the sign. In r²SCAN, PBEsol and RPBE the interface binds the guest. They span 0.02 eV, or 8% of the largest."}, "cohesion": {"method": "The cell is parted between its two materials by 13 Å of vacuum, with a dipole correction, and relaxed. The change in the work of separation is the guest's energy on the faces less that in its lowest form at the interface (Rice and Wang's measure), so a positive one strengthens it and a negative one embrittles it. This is ideal brittle parting, with no plasticity, and it matters only as far as the guest gathers there. r²SCAN relaxed 3 of the potential's forms on the faces. The two materials stay joined at the cell's second interface.", "lab_check": "This sort missed its lab check, of the sign of a guest's effect on adhesion. With the guest in the lowest form that counted on either face, r²SCAN (in some cases r²SCAN+rVV10) had the right sign in 12 of 13 cases where it lowers a measured adhesion, and in 6 of 11 where it raises one (3 of 11 before we found values on oxides' faces unsound, and stopped counting them). With the guest kept on the wire's face those were 9 of 13 and 9 of 11. Most of the measurements are loose, and a bare face can be far more reactive than a real one.", "doubts": ["Some of these results are doubtful; see the notes after them."], "with_the_guest_on_the_face_of_the_wire": {"form": "in place of Ni, in the outermost plane of the face of NiAl", "r²SCAN": {"site_without_the_guest": {"neighbours": "6 Al at a mean 2.45 Å and 4 Ni at a mean 2.83 Å"}, "guest_to_neighbours_A": {"Al": [2.51, 2.51, 2.53, 2.53, 2.53, 2.54], "Ni": [2.84, 2.85, 2.91, 2.93]}, "largest_move_of_the_host_A": 0.06, "guest_Bader_charge_e": -1.17, "guest_Hirshfeld_moment_muB": 0.0, "change_in_work_function_eV": 0.0, "segregation_energy_eV": -0.37}, "PBEsol": {"guest_Hirshfeld_moment_muB": 0.0}, "RPBE": {"guest_Hirshfeld_moment_muB": 0.0}, "change_in_work_of_separation_eV_per_guest": {"r²SCAN": -0.14, "PBEsol": -0.14, "RPBE": -0.12}, "at_this_coverage": {"r²SCAN": {"J_m2": -0.02, "percent_of_the_clean_work": -0.6}}, "agreement": "The methods agree on the sign. In r²SCAN, PBEsol and RPBE it lowers the work of separation of the interface. They span 0.02 eV, or 14% of the largest."}, "with_the_guest_on_the_face_of_the_other_material": {"form": "1.7 Å beyond the outermost plane of the face of SiC, with one Ni site left empty on the other face", "r²SCAN": {"site_without_the_guest": {"neighbours": "6 Al at a mean 2.45 Å and 4 Ni at a mean 2.83 Å"}, "guest_to_neighbours_A": {"Si": [2.4, 2.42, 2.44], "C": [2.98, 3.0, 3.01]}, "largest_move_of_the_host_A": 0.12, "guest_Bader_charge_e": -0.12, "guest_Hirshfeld_moment_muB": 0.47, "change_in_work_function_eV": -0.28, "segregation_energy_eV": 0.78}, "PBEsol": {"guest_Hirshfeld_moment_muB": 0.48}, "RPBE": {"guest_Hirshfeld_moment_muB": 0.46}, "change_in_work_of_separation_eV_per_guest": {"r²SCAN": 1.01, "PBEsol": 0.75, "RPBE": 0.63}, "at_this_coverage": {"r²SCAN": {"J_m2": 0.14, "percent_of_the_clean_work": 4.6}}, "agreement": "The methods agree on the sign. In r²SCAN, PBEsol and RPBE it raises the work of this parting, which isn't the easiest. They span 0.38 eV, or 38% of the largest."}, "notes_on_the_results": {"doubts": ["In r²SCAN, PBEsol and RPBE, on the faces, the cell without the guest is magnetic, and the guest can change its moments."]}}, "structure": {"about": "The lowest form at the interface, relaxed in r²SCAN, in Å, from the guest outwards. The interface is normal to z.", "cell": [[0.0, 8.099, 0.0], [-14.318, 0.0, 0.0], [-0.861, 0.556, 22.527]], "atoms": "Cu 0.00 0.00 0.00; Al 1.41 -2.03 -0.25; Al 1.41 2.04 -0.27; Al -1.45 2.02 -0.27; Al -1.50 -2.14 -0.29; Al 1.42 -0.01 -2.22; Al -1.37 -0.04 -2.27; Si -0.08 1.55 2.15; Si 0.91 -1.28 2.16; Ni -2.73 -0.14 -0.24; Ni 2.86 0.13 -0.14; Ni -0.03 2.05 -2.29; Ni -0.03 -2.08 -2.27; Si -2.19 -0.69 2.05; C 1.28 0.44 2.82; C -0.80 -1.86 2.73; C -1.79 1.02 2.77; Si 2.98 0.95 2.11; Ni -0.11 -4.03 -0.23; Ni -2.80 1.90 -2.33; Ni 2.83 -2.05 -2.20; Ni 2.84 2.05 -2.26; Ni -2.83 -2.04 -2.34; Ni 0.02 -0.05 -4.28; C 0.28 3.32 2.73; Si -1.07 -3.62 2.09; C 2.28 -2.46 2.78; Si -3.16 2.16 2.19; Al -4.20 1.92 -0.26; Al 4.28 -2.02 -0.22; Al -4.24 -2.10 -0.27; Al 4.31 2.00 -0.24; Al -4.23 -0.07 -2.27; Al 4.29 -0.02 -2.19; Si 2.00 3.91 2.04; Al 1.39 -4.06 -2.27; Ni 2.71 4.03 -0.24; Si 1.28 0.44 4.69; Al -1.47 -4.09 -2.25; Ni -2.89 3.92 0.57; C -3.88 -1.28 2.74; Si 3.99 -1.86 2.21; Al 1.41 1.99 -4.30; Al 1.45 -2.05 -4.28; Al -1.41 1.99 -4.36; Al -1.40 -2.07 -4.32; Si -0.79 -1.86 4.64; Si -1.79 1.02 4.66; Ni 2.86 -0.02 -4.23; C 3.34 2.74 2.73; Ni -2.82 -0.06 -4.31; C 4.35 -0.13 2.83; C -0.43 -0.13 5.28; C -2.81 3.92 2.76; Ni -5.59 -0.07 -0.27; Si -5.26 -0.14 2.04; Si -4.23 -3.05 2.20; Si 0.26 3.34 4.64; Si 2.29 -2.45 4.67; Ni 5.81 0.05 -0.23; C -4.87 1.59 2.76; Ni 0.00 -4.07 -4.29; C 1.63 2.19 5.28; C 2.65 -0.71 5.31; C 0.58 -3.02 5.27; C -1.45 2.77 5.26; Si -3.86 -1.28 4.64; Al -4.23 3.97 -2.15; C -2.48 -2.43 5.26; Al 4.29 -4.07 -2.20; C -3.50 0.45 5.27; Si 3.33 2.76 4.64; Al 4.29 1.99 -4.23; Ni -5.62 1.93 -2.25; Al -4.24 1.98 -4.31; Al 4.31 -2.06 -4.23; Si 6.02 0.41 2.08; Si 4.35 -0.13 4.69; Si 5.05 3.35 2.09; Al -4.29 -2.08 -4.30; Ni -5.67 -2.09 -2.22; Ni 5.74 -2.07 -2.18; Al 1.46 -0.04 -6.32; Al -1.38 -0.03 -6.35; Ni 5.76 1.99 -2.25; Ni -2.85 -4.07 -4.24; Ni 2.86 -4.08 -4.25; Ni 0.03 -2.08 -6.31; Ni 0.02 2.00 -6.41; Si -2.82 3.92 4.67; C 5.35 -3.03 2.83; Ni -5.64 3.89 -0.03; Ni 5.66 3.94 -0.18; Si -4.87 1.60 4.66; Ni -5.69 -0.05 -4.26; Ni 5.73 -0.02 -4.21; Si -6.22 2.78 2.14; Si -0.42 -0.12 7.17; Ni 2.87 2.00 -6.28; Ni -2.84 -2.04 -6.31; Ni 2.89 -2.09 -6.29; Ni -2.84 1.97 -6.39; C 4.69 1.62 5.30; C 6.40 2.17 2.75; Al -7.09 1.95 -0.24; C 3.66 -3.61 5.31; Al -7.13 -2.05 -0.23; C -5.91 -3.60 2.83; C -6.92 -0.71 2.79; Al 7.21 -0.06 -2.23; Al 4.30 -0.05 -6.25; Al -4.27 -0.03 -6.30; Al 1.45 -4.10 -6.31; Si 1.62 2.20 7.18; Al -1.44 -4.10 -6.34; Si 2.65 -0.70 7.19; C -4.52 3.34 5.28; Si 5.36 -3.03 4.71; Si 7.04 -2.46 2.20; Si 0.59 -3.01 7.16; Si -1.45 2.78 7.16; C -5.54 -1.85 5.29; C 5.71 -1.28 5.31; Si -2.47 -2.42 7.15; C 0.95 -1.28 7.79; C -0.09 1.64 7.78; Si -3.49 0.46 7.17; C -2.12 -0.69 7.77; Ni -5.68 -4.11 -4.20; Si 6.39 2.18 4.66; Ni 5.76 -4.11 -4.20; Si -5.90 -3.60 4.71; Si -6.91 -0.70 4.67; Ni 0.08 -0.06 -8.43; C 3.00 1.05 7.81; C -6.56 1.04 5.29; Al 7.22 3.99 -2.15; Al 7.18 -2.08 -4.23; Al 7.21 1.99 -4.23; C -1.11 -3.58 7.76; Al 4.32 -4.09 -6.25; Al -4.29 -4.08 -6.30; Ni 5.74 1.99 -6.18; C -3.15 2.20 7.79; Al -1.41 -2.06 -8.33; Ni -5.70 1.97 -6.27; Al 1.48 -2.11 -8.31; Al 1.50 1.95 -8.38; Si 4.69 1.63 7.19; Ni -5.72 -2.04 -6.30; Ni 5.74 -2.06 -6.28; Al -1.41 1.99 -8.45; Ni -2.83 -0.01 -8.36; Si 3.67 -3.60 7.21; Ni 2.95 -0.09 -8.36; C 1.95 3.94 7.81; C 4.02 -1.85 7.82; Si -4.52 3.35 7.18; Si -5.54 -1.85 7.18; Si 5.72 -1.28 7.19; C -4.16 -3.00 7.76; Ni 0.01 -4.11 -8.36; C -5.19 -0.10 7.79; C 6.73 3.92 5.33; Al 4.34 1.96 -8.20; Al 7.17 -0.04 -6.23; Al -4.31 -2.02 -8.30; Al 4.35 -2.10 -8.30; Al -4.31 2.04 -8.35; Ni 2.92 -4.15 -8.32; Ni -2.91 -4.06 -8.40; Si -6.55 1.05 7.18; Si -0.08 1.64 9.68; Si 0.94 -1.28 9.69; C 6.06 0.48 7.80; Si -2.11 -0.71 9.67; C 5.03 3.36 7.87; Ni -5.73 0.02 -8.27; Ni 5.77 -0.02 -8.26; Si 2.96 1.07 9.71; C 1.27 0.48 10.22; Si -1.11 -3.57 9.65; Al 7.18 -4.07 -6.24; C -6.22 2.77 7.84; Si -3.12 2.20 9.69; Al -1.36 -0.06 -10.36; C -0.75 -1.85 10.27; Ni 0.06 -2.18 -10.24; C -1.77 1.06 10.28; Al 1.60 -0.16 -10.37; Ni 0.18 1.89 -10.42; Si 6.74 3.92 7.22; Si 1.94 3.94 9.70; Si 4.00 -1.84 9.71; Ni -2.91 -1.95 -10.24; C 2.32 -2.43 10.34; Ni 3.17 1.92 -10.23; Ni 2.94 -2.27 -10.23; C 0.23 3.39 10.34; Ni 5.72 -4.10 -8.32; Si -4.15 -2.98 9.65; C -7.23 -2.42 7.81; Ni -5.78 -4.03 -8.35; Si -5.16 -0.13 9.68; C -3.80 -1.26 10.27; Ni -2.98 2.08 -10.41; Al 7.15 2.02 -8.18; Al 7.14 -2.04 -8.30; Al -4.29 0.09 -10.30; Al 4.43 -0.14 -10.28; Al -1.51 -4.03 -10.37; C 4.36 -0.11 10.35; C 3.30 2.81 10.39; Al 1.44 -4.18 -10.37; C -2.81 3.95 10.28; Si 6.06 0.47 9.67; Si 5.03 3.35 9.79; C -4.81 1.62 10.37; Ni 5.77 1.98 -10.12; Si -6.19 2.78 9.76; Ni -5.77 -1.86 -10.24; Al -4.44 -3.97 -10.35; Ni -5.95 2.04 -10.19; Al 4.33 -4.13 -10.43; C 5.40 -2.97 10.36; Ni 5.76 -2.07 -10.41; C -5.83 -3.56 10.24; Si -7.20 -2.39 9.71; C -6.88 -0.66 10.32; C 6.41 2.19 10.44; Al 7.19 0.02 -10.29; Al 7.10 -4.02 -10.31"}, "run_times": ["relaxations with the learned potential PET-MAD, which propose the guest's sites, 3 runs (128 to 232 atoms): 53 to 366 s each on 16 vCPUs (AMD EPYC).", "r²SCAN relaxation, 15 runs (128 to 232 atoms): 86 to 805 s each on 8 vCPUs (AMD EPYC, AMD EPYC 9755, Intel Xeon).", "r²SCAN single point, with a search for lower electronic states, in the DFT code, 4 runs (128 to 232 atoms): 30 to 196 s each on one H200.", "PBEsol stresses of the perfect crystal, for its lattice, in the DFT code (2 atoms): 5 s on 16 vCPUs (AMD EPYC).", "PBEsol single point, with a search for lower electronic states, in the DFT code, 2 runs (128 to 232 atoms): 74 to 209 s each on 16 vCPUs (AMD EPYC, Intel Xeon).", "PBEsol single point, with a search for lower electronic states, in the DFT code, 3 runs (128 to 232 atoms): 18 to 26 s each on one H200.", "RPBE stresses of the perfect crystal, for its lattice, in the DFT code (2 atoms): 7 s on 16 vCPUs (AMD EPYC).", "RPBE single point, with a search for lower electronic states, in the DFT code, 2 runs (128 to 232 atoms): 137 to 841 s each on 16 vCPUs (AMD EPYC 9755, Intel Xeon).", "RPBE single point, with a search for lower electronic states, in the DFT code, 3 runs (128 to 232 atoms): 18 to 26 s each on one H200.", "r²SCAN single point, with a search for lower electronic states, in the DFT code, 8 runs (232 atoms): 550 to 1,939 s each on 16 vCPUs (AMD EPYC, AMD EPYC 9755, Intel Xeon).", "r²SCAN relaxation, 2 runs (232 atoms): 18 to 28 s each on one H200.", "r²SCAN relaxation, 5 runs (232 atoms): 598 to 930 s each on 16 vCPUs (AMD EPYC, AMD EPYC 9755, Intel Xeon).", "r²SCAN single point, with a search for lower electronic states, in the DFT code, 2 runs (232 atoms): 846 to 2,365 s each on 32 vCPUs (AMD EPYC, Intel Xeon).", "r²SCAN single point, with a search for lower electronic states, in the DFT code, 2 runs (232 atoms): 115 to 143 s each on one H100.", "r²SCAN relaxation (232 atoms): 25 s on one H100.", "PBEsol single point, with a search for lower electronic states, in the DFT code, 2 runs (232 atoms): 27 to 39 s each on one H100.", "RPBE single point, with a search for lower electronic states, in the DFT code, 2 runs (232 atoms): 29 to 44 s each on one H100."]}